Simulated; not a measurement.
{"material": "amorphous SiO₂/largely crystalline HfO₂ with an oxide layer of 50% La and 50% Tm", "family": "dipole layers between amorphous silica and largely crystalline hafnia", "design": {"dopant": "La", "codopant": "Tm", "share": 50}, "added_cations_1e14_per_cm2": {"La": 3.63, "Tm": 3.63}, "method": "Learned potentials made this structure. NEP89 quenched the two films, and PET-MAD relaxed them, and then, with every mass set to 25 u, melted the middle of the stack at 5000 K, held it at 3200 K for 4.5 ps, cooled it to 1400 K in 9 ps and then to 100 K, and relaxed it. r²SCAN in our DFT code at 500 eV (PAW, Γ point, dipole correction) then relaxed it for up to 12 steps, towards 0.12 eV/Å. Atoms tagged 0 stayed where the potentials put them, and those tagged 2 moved as one body. The undoped stacks' and crystalline oxides' values were calculated beforehand in our DFT code, with the same PAW files. A threshold shift is the vacuum step of a blank, which is the same stack with a layer of HfO₂, less this stack's. The learned potential is poor for open 4f shells, so it melted Lu in place of Tm, and only the DFT relaxation tells the two apart. There Tm is trivalent, with its 4f electrons held in the core, so their levels are left out of the gap.", "check_against_measurements": "This method missed its check: for six elements, differences between mean shifts were 0.32 V off, where 0.25 was allowed and predicting no change gives 0.44. That supports a large change's direction, and not its size. The other quantities are unchecked. No measured shift was compared for Tm.", "limits": "There is no silicon channel, gate metal or fixed charge, and the layer was put at the interface by hand. The potentials have no explicit long-range electrostatics. PET-MAD's energies favour large dipoles more than r²SCAN's do, so it probably exaggerates differences between layers. The slab's free faces can set its gap. The melt's height is fixed by an assumed volume for each oxide, which the added thickness mostly repeats.", "note": "This is one small glass. Its step scatters from glass to glass by 0.6 to 1.2 V, depending on the layer, so only the mean of many is a prediction. A state's shares are as our DFT code divides it among the atoms, and another division would give other shares.", "caution": "Some of these results are doubtful; see the notes after them.", "zero_of_the_shifts": "The blank only adds HfO₂ to HfO₂, which should shift nothing, yet its vacuum step lies 0.26 ± 0.05 V from that of the stack with no layer, for an unknown cause. So the zero of these shifts is unsure by about that much, and those from the blank were mostly more negative than the measured ones.", "threshold_shift_of_all_cells_V": {"mean": -0.441, "standard_error": 0.075, "cells": 128, "mean_from_the_stack_with_no_layer": -0.177}, "r2SCAN": {"vacuum_step_hafnia_less_silica_eV": -2.67, "slab_gap_eV": 3.026, "highest_filled_state_shares": {"O": 0.95, "Si": 0.04, "Hf": 0.0, "La": 0.01, "Tm": 0.0}, "lowest_empty_state_shares": {"O": 0.39, "Si": 0.0, "Hf": 0.61, "La": 0.0, "Tm": 0.0}, "threshold_shift_V": 1.72, "largest_force_left_eV_per_angstrom": 0.045, "dopants": {"La": {"effective_coordination_number": 5.38, "oxygen_bond_angstrom": 2.432, "share_of_its_oxygens_on_Si": 0.61, "share_of_its_oxygens_on_Hf": 0.43}, "Tm": {"effective_coordination_number": 5.79, "oxygen_bond_angstrom": 2.218, "share_of_its_oxygens_on_Si": 0.65, "share_of_its_oxygens_on_Hf": 0.43}}, "Si_O_Si_bridges": 39, "oxygens_on_one_Si": 18, "O_O_bonds": 0}, "structure_from_the_learned_potentials": {"cell_angstrom": [10.5, 10.5, 29.0], "elements": "O O O O Si O O Si O O O Si O O Si O O Si O O O O O O O O O O Si O Si O Si O O Si O Si O O O O Si O Si O O Si O O Si Si Si O O Si O O O O O Si Si O Si Si O Si Si Si O O O O O O O O O O Hf Hf Hf Hf Hf O Hf O O Hf Hf O O O O O O O O Hf O O O Hf Hf O Hf O O Hf Hf O Hf O O Hf O O O O O O Hf O O Hf Hf Hf O O Hf Hf Hf O Hf O O O O O O O O O O O O La Tm O O La Tm La La Tm O O O Tm O O O O", "tags": "01000010101100001000110010110110011101110110101010101000111111100011011021212121222121112212122222112212122111122221211112211211211122221111122111111111111111111111", "positions_angstrom": [[1.927, 1.31, 7.455], [4.646, 8.289, 14.649], [3.949, 4.829, 5.684], [0.362, 1.265, 5.334], [1.901, 1.433, 5.823], [4.692, 8.739, 5.2], [6.312, 5.287, 13.482], [2.369, 4.428, 5.814], [0.454, 3.895, 11.736], [0.579, 6.617, 7.258], [4.934, 2.885, 13.519], [5.706, 4.084, 14.323], [9.398, 4.539, 7.035], [5.057, 4.369, 7.885], [8.849, 8.543, 5.88], [2.846, 0.21, 5.308], [10.321, 9.543, 11.72], [0.757, 1.27, 8.572], [10.086, 7.746, 5.159], [2.122, 8.178, 5.679], [6.19, 10.095, 16.044], [8.769, 5.199, 11.236], [7.41, 8.107, 5.247], [7.438, 3.297, 8.26], [5.296, 2.536, 9.842], [5.612, 6.641, 6.494], [5.257, 7.964, 9.426], [2.016, 8.411, 10.721], [5.364, 5.053, 6.454], [0.534, 6.357, 11.87], [0.991, 6.512, 13.418], [6.166, 9.104, 7.318], [8.04, 3.655, 6.783], [2.537, 2.355, 12.098], [0.185, 5.119, 9.392], [8.696, 7.984, 8.994], [9.86, 1.13, 7.767], [0.608, 9.108, 10.36], [0.064, 1.509, 12.369], [0.924, 2.281, 9.826], [2.357, 2.89, 5.261], [7.718, 9.054, 9.718], [7.531, 5.824, 10.422], [6.804, 4.389, 5.973], [1.067, 2.441, 11.461], [1.598, 4.3, 7.27], [3.284, 9.812, 12.521], [5.981, 8.136, 6.01], [5.98, 9.345, 11.85], [1.528, 5.65, 5.059], [6.351, 8.593, 10.494], [9.491, 1.085, 6.18], [6.009, 3.674, 9.025], [8.904, 10.156, 5.728], [3.611, 9.394, 7.506], [0.962, 7.053, 5.741], [1.858, 5.336, 14.105], [10.141, 8.013, 9.695], [8.107, 6.474, 9.064], [0.888, 10.333, 9.364], [6.366, 4.802, 10.153], [5.969, 8.548, 15.608], [2.935, 8.29, 12.045], [8.875, 8.168, 7.454], [4.966, 9.235, 8.397], [0.256, 5.11, 7.773], [6.96, 7.135, 11.216], [10.363, 5.172, 10.98], [3.306, 9.262, 5.907], [10.172, 0.079, 12.956], [5.1, 10.408, 9.465], [8.444, 2.309, 5.96], [2.53, 6.61, 23.878], [0.852, 0.235, 18.082], [2.526, 1.361, 23.881], [8.02, 2.99, 17.945], [6.028, 9.05, 23.937], [8.12, 5.621, 18.175], [4.275, 1.4, 21.927], [4.457, 8.596, 19.212], [9.529, 5.239, 22.407], [4.278, 2.653, 23.511], [0.78, 7.902, 23.509], [7.702, 1.754, 19.786], [7.777, 7.903, 23.509], [2.169, 7.86, 19.384], [9.52, 4.137, 18.633], [6.7, 3.446, 15.468], [7.778, 1.403, 21.926], [0.779, 2.652, 23.51], [0.781, 1.51, 19.853], [2.529, 9.05, 23.941], [9.966, 2.062, 15.621], [0.78, 4.124, 22.121], [0.774, 1.401, 21.925], [2.529, 3.802, 23.939], [9.527, 6.607, 23.879], [7.776, 6.652, 21.924], [5.7, 7.658, 16.917], [9.208, 8.67, 14.731], [6.027, 6.609, 23.879], [9.529, 3.798, 23.932], [2.027, 7.82, 13.425], [2.531, 10.489, 22.412], [9.291, 9.554, 18.528], [6.028, 1.36, 23.881], [6.028, 5.239, 22.408], [2.6, 8.895, 16.576], [9.503, 5.426, 20.312], [7.902, 6.773, 19.761], [4.41, 1.824, 19.765], [7.778, 9.376, 22.121], [6.028, 10.489, 22.411], [9.529, 9.047, 23.932], [6.029, 3.801, 23.936], [2.73, 9.591, 18.487], [4.276, 6.65, 21.922], [7.55, 8.552, 19.025], [3.748, 5.758, 18.01], [2.383, 0.148, 20.276], [5.991, 5.981, 20.006], [4.278, 4.123, 22.122], [4.278, 7.901, 23.509], [9.321, 9.22, 16.556], [2.54, 5.409, 20.282], [7.779, 2.653, 23.51], [4.099, 6.765, 19.754], [2.471, 4.062, 18.361], [4.278, 9.374, 22.122], [9.5, 2.766, 20.124], [1.116, 1.774, 16.464], [0.791, 6.572, 19.838], [9.53, 10.488, 22.409], [0.782, 9.375, 22.122], [2.529, 5.238, 22.409], [7.778, 4.125, 22.12], [6.044, 0.386, 20.214], [2.489, 2.705, 19.936], [4.147, 0.516, 18.222], [9.587, 0.192, 20.224], [4.256, 3.168, 18.192], [9.529, 1.356, 23.882], [0.777, 6.65, 21.924], [0.721, 5.368, 18.238], [0.508, 9.917, 14.216], [9.838, 7.874, 19.481], [6.13, 2.948, 19.866], [4.716, 1.081, 11.382], [2.909, 3.336, 14.174], [0.632, 2.818, 18.227], [7.845, 0.484, 18.157], [7.838, 1.456, 15.827], [5.961, 9.709, 18.236], [3.239, 6.633, 15.865], [6.057, 4.475, 17.622], [2.649, 9.791, 14.57], [7.247, 8.072, 14.665], [2.46, 1.329, 15.035], [10.251, 7.039, 14.329], [5.802, 7.25, 13.004], [4.017, 7.145, 11.987], [2.148, 3.542, 16.384], [8.703, 10.401, 13.67], [4.467, 4.737, 15.255]]}, "structure_after_r2SCAN": {"cell_angstrom": [10.5, 10.5, 29.0], "elements": "O O O O Si O O Si O O O Si O O Si O O Si O O O O O O O O O O Si O Si O Si O O Si O Si O O O O Si O Si O O Si O O Si Si Si O O Si O O O O O Si Si O Si Si O Si Si Si O O O O O O O O O O Hf Hf Hf Hf Hf O Hf O O Hf Hf O O O O O O O O Hf O O O Hf Hf O Hf O O Hf Hf O Hf O O Hf O O O O O O Hf O O Hf Hf Hf O O Hf Hf Hf O Hf O O O O O O O O O O O O La Tm O O La Tm La La Tm O O O Tm O O O O", "tags": "01000010101100001000110010110110011101110110101010101000111111100011011021212121222121112212122222112212122111122221211112211211211122221111122111111111111111111111", "positions_angstrom": [[1.927, 1.31, 7.455], [4.537, 8.287, 14.588], [3.949, 4.829, 5.684], [0.362, 1.265, 5.334], [1.901, 1.433, 5.823], [4.692, 8.739, 5.2], [6.255, 5.255, 13.46], [2.369, 4.428, 5.814], [0.458, 3.897, 11.754], [0.579, 6.617, 7.258], [4.822, 2.884, 13.513], [5.601, 4.082, 14.298], [9.398, 4.539, 7.035], [5.057, 4.369, 7.885], [8.849, 8.543, 5.88], [2.846, 0.21, 5.308], [10.31, 9.508, 11.705], [0.757, 1.27, 8.572], [10.086, 7.746, 5.159], [2.122, 8.178, 5.679], [5.999, 10.113, 15.981], [8.752, 5.149, 11.217], [7.41, 8.107, 5.247], [7.438, 3.297, 8.26], [5.29, 2.534, 9.829], [5.612, 6.641, 6.494], [5.253, 7.961, 9.42], [1.996, 8.379, 10.686], [5.364, 5.053, 6.454], [0.473, 6.368, 11.854], [0.906, 6.549, 13.397], [6.166, 9.104, 7.318], [8.04, 3.655, 6.783], [2.476, 2.301, 12.096], [0.189, 5.109, 9.393], [8.694, 7.964, 8.985], [9.86, 1.13, 7.767], [0.596, 9.094, 10.335], [-0.017, 1.495, 12.314], [0.888, 2.301, 9.81], [2.357, 2.89, 5.261], [7.726, 9.039, 9.717], [7.526, 5.802, 10.403], [6.804, 4.389, 5.973], [1.016, 2.428, 11.44], [1.598, 4.3, 7.27], [3.247, 9.797, 12.475], [5.981, 8.136, 6.01], [5.965, 9.304, 11.844], [1.528, 5.65, 5.059], [6.356, 8.578, 10.477], [9.491, 1.085, 6.18], [6.008, 3.671, 9.013], [8.904, 10.156, 5.728], [3.611, 9.394, 7.506], [0.962, 7.053, 5.741], [1.766, 5.375, 14.101], [10.142, 7.994, 9.671], [8.106, 6.453, 9.05], [0.894, 10.341, 9.377], [6.349, 4.794, 10.148], [5.84, 8.555, 15.559], [2.894, 8.272, 12.015], [8.875, 8.168, 7.454], [4.966, 9.235, 8.397], [0.256, 5.11, 7.773], [6.962, 7.114, 11.203], [10.347, 5.154, 10.969], [3.306, 9.262, 5.907], [10.095, 0.066, 12.908], [5.115, 10.403, 9.465], [8.444, 2.309, 5.96], [2.265, 6.628, 23.819], [0.643, 0.242, 18.034], [2.261, 1.379, 23.822], [7.783, 2.978, 17.909], [5.762, 9.068, 23.878], [7.881, 5.628, 18.118], [4.01, 1.418, 21.868], [4.214, 8.591, 19.164], [9.263, 5.257, 22.348], [4.013, 2.672, 23.452], [0.514, 7.92, 23.45], [7.453, 1.762, 19.726], [7.512, 7.921, 23.449], [1.92, 7.86, 19.323], [9.28, 4.136, 18.571], [6.578, 3.44, 15.454], [7.512, 1.421, 21.867], [0.513, 2.67, 23.45], [0.538, 1.52, 19.789], [2.263, 9.069, 23.881], [9.807, 2.004, 15.549], [0.514, 4.142, 22.062], [0.509, 1.42, 21.866], [2.263, 3.82, 23.879], [9.261, 6.625, 23.82], [7.51, 6.67, 21.865], [5.538, 7.687, 16.879], [9.11, 8.689, 14.693], [5.761, 6.627, 23.82], [9.263, 3.816, 23.873], [1.955, 7.845, 13.398], [2.265, 10.507, 22.353], [9.038, 9.555, 18.487], [5.762, 1.378, 23.822], [5.762, 5.257, 22.349], [2.448, 8.905, 16.524], [9.248, 5.428, 20.257], [7.651, 6.774, 19.694], [4.146, 1.82, 19.706], [7.512, 9.394, 22.062], [5.763, 10.507, 22.352], [9.263, 9.065, 23.873], [5.763, 3.819, 23.876], [2.482, 9.584, 18.432], [4.011, 6.668, 21.863], [7.306, 8.566, 18.999], [3.524, 5.759, 17.955], [2.145, 0.165, 20.23], [5.74, 5.976, 19.961], [4.012, 4.142, 22.062], [4.012, 7.919, 23.45], [9.142, 9.264, 16.516], [2.284, 5.418, 20.23], [7.513, 2.672, 23.45], [3.85, 6.765, 19.696], [2.234, 4.072, 18.289], [4.013, 9.392, 22.063], [9.256, 2.779, 20.077], [0.942, 1.764, 16.415], [0.537, 6.576, 19.777], [9.264, 10.507, 22.35], [0.516, 9.393, 22.063], [2.263, 5.256, 22.35], [7.512, 4.143, 22.061], [5.789, 0.39, 20.16], [2.23, 2.721, 19.878], [3.896, 0.512, 18.167], [9.337, 0.202, 20.17], [4.005, 3.155, 18.14], [9.263, 1.375, 23.822], [0.512, 6.668, 21.865], [0.472, 5.374, 18.189], [0.411, 9.933, 14.198], [9.585, 7.866, 19.414], [5.873, 2.944, 19.819], [4.702, 1.075, 11.353], [2.777, 3.329, 14.133], [0.385, 2.817, 18.16], [7.603, 0.481, 18.103], [7.666, 1.442, 15.769], [5.714, 9.71, 18.174], [3.125, 6.66, 15.784], [5.825, 4.46, 17.561], [2.58, 9.824, 14.513], [7.142, 8.088, 14.657], [2.321, 1.351, 15.015], [10.163, 7.063, 14.314], [5.769, 7.241, 12.967], [3.962, 7.114, 11.985], [1.932, 3.556, 16.329], [8.608, 10.385, 13.594], [4.369, 4.733, 15.244]]}, "notes_on_the_results": {"known_limit": "Where our DFT code holds a lanthanide's 4f shell in the core, it uses pslibrary's PAW files with an added f projector. That projector was set by agreement with VASP, so a repeat in VASP isn't wholly independent. "}, "run_times": ["melt and quench of 2 cells with the learned potential PET-MAD, 64 runs (164 atoms): 2,121 to 5,505 s each on 4 vCPUs (AMD EPYC, Intel Xeon).", "r²SCAN relaxation in our DFT code, 128 runs (164 atoms): 119 to 1,366 s each on 16 vCPUs (AMD EPYC, Intel Xeon).", "HSE06 single point in our DFT code, 4 runs (164 atoms): 464 to 1,400 s each on 16 vCPUs (AMD EPYC, Intel Xeon)."]}